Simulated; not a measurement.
{"material": "TiSi on N-terminated diamond(001)", "family": "contacts to diamond", "design": {"semiconductor": "diamond", "face": "(001)", "contact": "TiSi", "termination": "N"}, "name": "TiSi on N-terminated diamond(001)", "semiconductor": "diamond", "semiconductor_face": "(001)", "contact": "TiSi", "contact_structure": "FeB type", "contact_space_group": "Pnma", "spin": "none, so any magnetic order is left out", "terminating_element": "N", "segregated_element": null, "method": "Periodic cells of alternating semiconductor and contact, each with two interfaces and its own orientation of the contact, which takes the strain. The learned potential PET-MAD chose each cell's endings and arrangement. Our DFT code then relaxed all but the semiconductor's middle in r²SCAN (PAW, 480 eV). A barrier joins r²SCAN's Fermi level to the bulk's HSE06 band edges through the electrostatic potential in that middle, with spin–orbit coupling in the valence edge. It and the interface energy are means of the cell's two interfaces. The interface energy is against the bulk semiconductor and the strained contact, whose strain energy is the learned potential's, at the chemical potentials given, which are in the middle of any range that is left free, and against the pure element for any added atoms. That with no reservoir has each cell at the potentials that favour it least, of those that the two crystals allow. A relaxation has settled once its forces are under 0.12 eV/Å and the next step promises under 0.03 eV, or once they are under 0.35 eV/Å and two steps have gained under 0.03 eV.", "check_against_measurements": {"summary": "This method failed its comparison with measurements on such contacts. Against published hole barriers of 38 contacts on bare or terminated diamond, it was 0.62 eV off (root mean square), and 0.31 eV too high on average. The difference between two contacts or terminations was 0.66 eV off, which ties with the 0.67 eV of predicting none. Compounds and interface energies are unchecked. That comparison came before terminated faces were made to keep their order, and a rerun of most of those cases was no better. The calculated gap is 5.30 eV, against a measured 5.47 (as quoted by Baumann and Nemanich, Journal of Applied Physics 83, 2072, 1998). So these values are this method's, and aren't known to be a real contact's.", "properties": {}}, "notes": ["with one cell, the barrier is that of the arrangement found, and another search could give a different one", "every interface is clean and at 0 K; the search lets the outer 3 to 4 Å of each crystal mix, which for a reactive metal can take up most or all of the contact, as that may be only 11 Å thick", "the search is short and can miss the lowest arrangement, and the barriers have no image lowering or band bending", "the k-mesh is shifted to leave out the zone's centre, so states at a band's very edge aren't sampled; a negative barrier means that the Fermi level lies in the band, and its size is rough", "VASP supplied the band edges' small steps from the k-mesh to the true extrema, and the spin–orbit shift", "each face has one terminating atom for each of its outer atoms, and the search favoured arrangements that keep that layer on it under the contact"], "electron_barrier_eV": 3.85, "hole_barrier_eV": 1.45, "hse06_band_gap_eV": 5.3, "interface_energy_J_per_m2": 1.83, "interface_energy_with_no_reservoir_J_per_m2": 2.5, "values_are": "means over the cells", "cells_without_a_result": 0, "barrier_standard_error_eV": 0.21, "barrier_standard_error_is": "from the difference between a cell's two interfaces", "chemical_potentials_against_the_elements_eV": {"C": 0.0, "Ti": -0.8, "Si": -0.8}, "cells": [{"contact_face": "(100)", "contact_strains_percent": [4.0, 0.9], "area_angstrom2": 38.0, "formula": "C132N12Si20Ti24", "electron_barrier_eV": 3.85, "hole_barrier_eV": 1.45, "interface_energy_J_per_m2": 1.83, "rough_electron_barriers_at_the_semiconductors_upper_and_lower_faces_from_the_field_in_its_middle_eV": [3.64, 4.06], "k_mesh": [6, 4, 1], "largest_force_eV_per_angstrom": 0.344, "relaxation_settled": true, "thickest_mixed_layer_angstrom": 0.0, "contact_atoms": 44, "contact_atoms_over_3.6_angstrom_from_the_semiconductors": 36, "structure_from_the_learned_potential": {"lattice_angstrom": [[5.035, 0.0, 0.0], [0.0, 7.553, 0.0], [-0.13, 1.293, 39.627]], "species": ["Ti", "Ti", "Si", "Si", "Si", "Si", "Ti", "Ti", "Ti", "Ti", "N", "N", "N", "N", "N", "N", "C", "C", "C", "C", "C", "C", "C", "C", "C", "C", "C", "C", "C", "C", "C", "C", "C", "C", "C", "C", "C", "C", "C", "C", "C", "C", "C", "C", "C", "C", "C", "C", "C", "C", "C", "C", "C", "C", "C", "C", "C", "C", "C", "C", "C", "C", "C", "C", "C", "C", "C", "C", "C", "C", "C", "C", "C", "C", "C", "C", "C", "C", "C", "C", "C", "C", "C", "C", "C", "C", "C", "C", "C", "C", "C", "C", "C", "C", "C", "C", "C", "C", "C", "C", "C", "C", "C", "C", "C", "C", "C", "C", "C", "C", "C", "C", "C", "C", "C", "C", "C", "C", "C", "C", "C", "C", "C", "C", "C", "C", "C", "C", "C", "C", "C", "C", "C", "C", "C", "C", "C", "C", "C", "C", "C", "C", "C", "C", "C", "C", "C", "C", "N", "N", "N", "N", "N", "N", "Ti", "Ti", "Ti", "Ti", "Si", "Si", "Si", "Si", "Ti", "Ti", "Ti", "Ti", "Si", "Si", "Si", "Si", "Ti", "Ti", "Ti", "Ti", "Si", "Si", "Si", "Si", "Ti", "Ti", "Ti", "Ti", "Si", "Si", "Si", "Si", "Ti", "Ti"], "cartesian_positions_angstrom": [[2.445, 5.941, -15.033], [2.446, 2.302, -15.009], [0.025, 2.306, -14.206], [0.082, 5.962, -13.983], [3.58, 0.279, -13.845], [3.558, 4.178, -13.481], [0.894, 0.497, -12.457], [3.418, 2.039, -12.164], [0.812, 3.716, -11.615], [3.428, 6.366, -11.582], [0.03, 1.88, -11.178], [2.45, 0.601, -11.167], [5.0, 7.364, -10.598], [2.445, 2.721, -10.554], [2.472, 4.991, -10.512], [4.993, 5.108, -10.51], [5.006, 1.115, -9.932], [2.455, 1.386, -9.919], [0.052, 6.272, -9.712], [0.016, 3.946, -9.709], [2.536, 3.825, -9.704], [2.547, 6.135, -9.688], [3.753, 1.257, -9.006], [1.231, 1.252, -8.988], [3.804, 3.788, -8.862], [1.303, 6.304, -8.849], [1.264, 3.828, -8.828], [3.796, 6.256, -8.829], [3.76, 0.004, -8.039], [3.777, 2.507, -8.05], [1.233, 2.519, -8.038], [1.264, 0.02, -8.026], [3.8, 5.029, -7.936], [1.277, 5.052, -7.936], [2.515, 2.504, -7.141], [5.03, 0.015, -7.135], [5.023, 2.504, -7.131], [2.519, 0.014, -7.127], [0.015, 5.037, -7.065], [2.532, 5.041, -7.071], [2.518, 1.263, -6.239], [5.032, 1.258, -6.232], [0.005, 3.766, -6.216], [2.52, 6.306, -6.214], [5.037, 6.31, -6.216], [2.518, 3.768, -6.22], [1.264, 1.259, -5.343], [3.78, 3.767, -5.337], [1.26, 6.307, -5.328], [3.779, 6.302, -5.336], [3.771, 1.256, -5.342], [1.259, 3.764, -5.332], [3.776, 2.515, -4.449], [1.26, 2.514, -4.446], [1.26, 7.56, -4.444], [1.257, 5.034, -4.447], [3.779, 5.036, -4.448], [3.776, 7.551, -4.448], [2.518, 0.0, -3.561], [2.518, 2.518, -3.561], [2.518, 5.036, -3.561], [0.0, 0.0, -3.561], [0.0, 2.518, -3.561], [0.0, 5.036, -3.561], [2.518, 1.259, -2.67], [2.518, 3.777, -2.67], [2.518, 6.294, -2.67], [0.0, 1.259, -2.67], [0.0, 3.777, -2.67], [5.036, 6.294, -2.67], [3.777, 6.294, -1.78], [3.777, 1.259, -1.78], [3.777, 3.777, -1.78], [1.259, 6.294, -1.78], [1.259, 1.259, -1.78], [1.259, 3.777, -1.78], [3.777, 7.553, -0.89], [3.777, 2.518, -0.89], [3.777, 5.036, -0.89], [1.259, 7.553, -0.89], [1.259, 2.518, -0.89], [1.259, 5.036, -0.89], [0.0, 5.036, 0.0], [0.0, 0.0, 0.0], [0.0, 2.518, 0.0], [2.518, 5.036, 0.0], [2.518, 0.0, 0.0], [2.518, 2.518, 0.0], [0.0, 6.294, 0.89], [0.0, 1.259, 0.89], [0.0, 3.777, 0.89], [2.518, 6.294, 0.89], [2.518, 1.259, 0.89], [2.518, 3.777, 0.89], [1.259, 3.777, 1.78], [1.259, 6.294, 1.78], [1.259, 1.259, 1.78], [3.777, 3.777, 1.78], [3.777, 6.294, 1.78], [3.777, 1.259, 1.78], [1.259, 5.036, 2.67], [1.259, 7.553, 2.67], [1.259, 2.518, 2.67], [3.777, 5.036, 2.67], [3.777, 7.553, 2.67], [3.777, 2.518, 2.67], [2.518, 2.518, 3.561], [2.518, 5.036, 3.561], [2.518, 0.0, 3.561], [5.036, 2.518, 3.561], [5.036, 5.036, 3.561], [5.036, 0.0, 3.561], [2.52, 3.781, 4.445], [0.003, 3.78, 4.446], [2.518, 1.252, 4.448], [0.004, 1.251, 4.45], [2.521, 6.297, 4.453], [5.033, 6.298, 4.453], [1.262, 3.783, 5.332], [3.779, 1.252, 5.336], [3.779, 3.782, 5.337], [1.262, 1.25, 5.34], [1.257, 6.301, 5.341], [3.776, 6.299, 5.349], [1.265, 2.516, 6.202], [3.78, 2.512, 6.207], [3.77, 5.043, 6.237], [1.255, 5.05, 6.23], [3.775, 7.552, 6.249], [1.26, 7.545, 6.25], [0.02, 2.521, 7.076], [2.516, 2.512, 7.086], [2.504, 5.037, 7.126], [5.031, 5.046, 7.125], [2.523, 7.55, 7.149], [5.028, -0.001, 7.152], [0.011, 3.769, 7.954], [2.5, 3.759, 7.962], [0.022, 1.29, 7.993], [2.544, 1.255, 8.011], [2.492, 6.291, 8.054], [5.006, 6.289, 8.069], [3.794, 3.747, 8.81], [3.799, 1.422, 8.834], [1.229, 3.753, 8.886], [1.312, 1.274, 8.902], [1.244, 6.296, 8.936], [3.708, 6.16, 9.016], [3.739, 2.581, 9.626], [3.73, 4.84, 9.674], [1.248, 2.504, 9.753], [1.254, 4.977, 9.768], [1.264, 0.033, 9.792], [3.73, 6.935, 10.252], [4.732, 1.185, 10.683], [2.534, 3.61, 11.06], [4.928, 5.589, 11.102], [2.388, 7.27, 11.677], [4.916, 3.489, 12.532], [4.964, 7.346, 12.906], [3.378, 1.676, 13.029], [3.406, 5.367, 13.177], [1.023, 1.733, 14.043], [1.006, 5.327, 14.044], [3.524, 3.5, 14.966], [3.49, 7.332, 15.002], [0.939, 3.53, 15.862], [0.936, 7.307, 15.796], [2.37, 5.417, 16.392], [2.364, 1.644, 16.41], [4.822, 5.43, 17.231], [4.819, 1.626, 17.228], [2.313, 3.532, 18.202], [2.308, 7.3, 18.191], [4.887, 3.527, 19.032], [4.891, 7.307, 19.04], [3.464, 5.419, 19.613], [3.46, 1.639, 19.61], [1.004, 5.407, 20.442], [1.007, 1.649, 20.454], [3.524, 3.514, 21.414], [3.533, 7.313, 21.42], [0.941, 3.529, 22.261], [0.957, 7.305, 22.227], [2.365, 5.415, 22.799], [2.374, 1.641, 22.858], [4.813, 5.468, 23.654], [4.849, 1.592, 23.643]]}, "structure_relaxed_in_r2scan": {"lattice_angstrom": [[5.035, 0.0, 0.0], [0.0, 7.553, 0.0], [-0.133, 1.301, 39.558]], "species": ["Ti", "Ti", "Si", "Si", "Si", "Si", "Ti", "Ti", "Ti", "Ti", "N", "N", "N", "N", "N", "N", "C", "C", "C", "C", "C", "C", "C", "C", "C", "C", "C", "C", "C", "C", "C", "C", "C", "C", "C", "C", "C", "C", "C", "C", "C", "C", "C", "C", "C", "C", "C", "C", "C", "C", "C", "C", "C", "C", "C", "C", "C", "C", "C", "C", "C", "C", "C", "C", "C", "C", "C", "C", "C", "C", "C", "C", "C", "C", "C", "C", "C", "C", "C", "C", "C", "C", "C", "C", "C", "C", "C", "C", "C", "C", "C", "C", "C", "C", "C", "C", "C", "C", "C", "C", "C", "C", "C", "C", "C", "C", "C", "C", "C", "C", "C", "C", "C", "C", "C", "C", "C", "C", "C", "C", "C", "C", "C", "C", "C", "C", "C", "C", "C", "C", "C", "C", "C", "C", "C", "C", "C", "C", "C", "C", "C", "C", "C", "C", "C", "C", "C", "C", "N", "N", "N", "N", "N", "N", "Ti", "Ti", "Ti", "Ti", "Si", "Si", "Si", "Si", "Ti", "Ti", "Ti", "Ti", "Si", "Si", "Si", "Si", "Ti", "Ti", "Ti", "Ti", "Si", "Si", "Si", "Si", "Ti", "Ti", "Ti", "Ti", "Si", "Si", "Si", "Si", "Ti", "Ti"], "cartesian_positions_angstrom": [[2.439, 5.887, -15.062], [2.44, 2.281, -15.043], [0.005, 2.235, -14.238], [0.076, 5.952, -14.025], [3.529, 0.236, -13.844], [3.604, 4.133, -13.545], [0.888, 0.45, -12.466], [3.441, 2.003, -12.161], [0.822, 3.708, -11.605], [3.432, 6.379, -11.594], [0.045, 1.886, -11.192], [2.434, 0.584, -11.174], [4.972, 7.358, -10.607], [2.428, 2.704, -10.582], [2.458, 4.983, -10.548], [4.98, 5.097, -10.527], [4.981, 1.115, -9.946], [2.429, 1.375, -9.931], [0.049, 6.26, -9.724], [0.015, 3.927, -9.729], [2.542, 3.815, -9.721], [2.546, 6.137, -9.718], [3.731, 1.249, -9.015], [1.21, 1.248, -9.0], [3.805, 3.778, -8.875], [1.3, 6.294, -8.871], [1.261, 3.827, -8.842], [3.792, 6.245, -8.843], [3.757, -0.004, -8.047], [3.77, 2.496, -8.053], [1.228, 2.514, -8.048], [1.258, 0.013, -8.041], [3.799, 5.023, -7.948], [1.278, 5.046, -7.947], [2.505, 2.501, -7.149], [5.028, 0.019, -7.146], [5.024, 2.494, -7.143], [2.512, 0.013, -7.141], [0.013, 5.032, -7.075], [2.531, 5.034, -7.08], [2.517, 1.256, -6.244], [5.03, 1.256, -6.236], [0.001, 3.757, -6.226], [2.519, 6.304, -6.228], [5.036, 6.31, -6.232], [2.518, 3.764, -6.229], [1.259, 1.256, -5.348], [3.776, 3.767, -5.339], [1.258, 6.306, -5.344], [3.777, 6.302, -5.344], [3.772, 1.257, -5.343], [1.259, 3.765, -5.336], [3.776, 2.516, -4.451], [1.259, 2.511, -4.45], [1.258, 7.553, -4.45], [1.259, 5.04, -4.453], [3.775, 5.036, -4.453], [3.778, 7.55, -4.451], [2.518, 0.0, -3.561], [2.518, 2.518, -3.561], [2.518, 5.036, -3.561], [0.0, 0.0, -3.561], [0.0, 2.518, -3.561], [0.0, 5.036, -3.561], [2.518, 1.259, -2.67], [2.518, 3.777, -2.67], [2.518, 6.294, -2.67], [0.0, 1.259, -2.67], [0.0, 3.777, -2.67], [5.036, 6.294, -2.67], [3.777, 6.294, -1.78], [3.777, 1.259, -1.78], [3.777, 3.777, -1.78], [1.259, 6.294, -1.78], [1.259, 1.259, -1.78], [1.259, 3.777, -1.78], [3.777, 7.553, -0.89], [3.777, 2.518, -0.89], [3.777, 5.036, -0.89], [1.259, 7.553, -0.89], [1.259, 2.518, -0.89], [1.259, 5.036, -0.89], [0.0, 5.036, 0.0], [0.0, 0.0, 0.0], [0.0, 2.518, 0.0], [2.518, 5.036, 0.0], [2.518, 0.0, 0.0], [2.518, 2.518, 0.0], [0.0, 6.294, 0.89], [0.0, 1.259, 0.89], [0.0, 3.777, 0.89], [2.518, 6.294, 0.89], [2.518, 1.259, 0.89], [2.518, 3.777, 0.89], [1.259, 3.777, 1.78], [1.259, 6.294, 1.78], [1.259, 1.259, 1.78], [3.777, 3.777, 1.78], [3.777, 6.294, 1.78], [3.777, 1.259, 1.78], [1.259, 5.036, 2.67], [1.259, 7.553, 2.67], [1.259, 2.518, 2.67], [3.777, 5.036, 2.67], [3.777, 7.553, 2.67], [3.777, 2.518, 2.67], [2.518, 2.518, 3.561], [2.518, 5.036, 3.561], [2.518, 0.0, 3.561], [5.036, 2.518, 3.561], [5.036, 5.036, 3.561], [5.036, 0.0, 3.561], [2.513, 3.782, 4.448], [0.003, 3.781, 4.447], [2.516, 1.252, 4.453], [0.002, 1.252, 4.45], [2.517, 6.297, 4.456], [5.035, 6.296, 4.455], [1.259, 3.78, 5.338], [3.778, 1.25, 5.339], [3.776, 3.781, 5.334], [1.258, 1.249, 5.343], [1.256, 6.298, 5.348], [3.776, 6.293, 5.349], [1.269, 2.514, 6.202], [3.782, 2.515, 6.21], [3.768, 5.04, 6.239], [1.252, 5.047, 6.233], [3.774, 7.545, 6.249], [1.258, 7.543, 6.256], [0.027, 2.518, 7.078], [2.516, 2.506, 7.091], [2.501, 5.036, 7.133], [5.029, 5.042, 7.128], [2.524, 7.54, 7.151], [5.024, -0.002, 7.159], [0.01, 3.764, 7.963], [2.508, 3.752, 7.972], [0.022, 1.294, 7.993], [2.55, 1.247, 8.011], [2.495, 6.289, 8.067], [5.001, 6.283, 8.078], [3.798, 3.732, 8.829], [3.799, 1.401, 8.84], [1.235, 3.748, 8.886], [1.318, 1.276, 8.893], [1.238, 6.296, 8.944], [3.705, 6.153, 9.03], [3.753, 2.563, 9.644], [3.719, 4.828, 9.687], [1.26, 2.506, 9.758], [1.233, 4.98, 9.78], [1.242, 0.037, 9.794], [3.747, 6.923, 10.264], [4.694, 1.126, 10.682], [2.527, 3.552, 11.098], [4.887, 5.529, 11.115], [2.381, 7.217, 11.701], [4.853, 3.451, 12.578], [4.95, 7.302, 12.91], [3.334, 1.628, 13.04], [3.373, 5.346, 13.206], [0.959, 1.701, 14.092], [0.959, 5.262, 14.089], [3.483, 3.467, 14.976], [3.469, 7.316, 15.013], [0.902, 3.489, 15.89], [0.905, 7.268, 15.803], [2.342, 5.379, 16.391], [2.33, 1.613, 16.408], [4.802, 5.398, 17.21], [4.797, 1.584, 17.204], [2.294, 3.499, 18.189], [2.274, 7.27, 18.181], [4.862, 3.494, 19.002], [4.859, 7.27, 19.012], [3.434, 5.383, 19.572], [3.435, 1.605, 19.566], [0.97, 5.377, 20.38], [0.98, 1.611, 20.386], [3.491, 3.483, 21.367], [3.496, 7.282, 21.368], [0.912, 3.498, 22.182], [0.926, 7.271, 22.153], [2.34, 5.387, 22.705], [2.334, 1.606, 22.768], [4.792, 5.433, 23.56], [4.793, 1.56, 23.539]]}}], "notes_on_the_results": {"notes": ["the search could add or remove atoms at the chemical potentials given, as if from a reservoir, and the interface energy includes what that gained; had the two crystals been their only source, with pure elements left over, the same cells would give 2.50 J/m², or less if those elements reacted in turn"]}, "run_times": ["structure search with the learned potential PET-MAD, 2 runs (167 to 188 atoms): 1,406 to 1,747 s each on 16 vCPUs (AMD EPYC, Intel Xeon).", "r²SCAN relaxation in our DFT code (188 atoms): 376 s on 16 vCPUs (Intel Xeon).", "r²SCAN single point in our DFT code (188 atoms): 657 s on 16 vCPUs (Intel Xeon)."]}